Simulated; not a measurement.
{"formula": "NbO2", "space_group": "I4_1/a", "property": "Seebeck coefficient against doping and temperature", "of": {"carriers": "holes"}, "method": {"name": "Boltzmann equation at a constant relaxation time, on HSE06's bands with spin–orbit coupling, as our own script fitted them to its levels and r²SCAN's", "program": "The DFT code and BoltzTraP2 26.3.1", "known_error": "In our tests on 16 doped crystals with gaps under 1 eV in r²SCAN, it missed 66 measured coefficients by 20 μV/K in the median, and nine in ten by under 70."}, "notes": ["BoltzTraP2 interpolated the bands from 122 k-points that symmetry leaves distinct, and misses further points near the edges by about 1 meV.", "Each mass is that of one parabolic band with as many holes and the same conductivity or Seebeck coefficient. Those are of the holes alone, and count the undoped crystal's own among them.", "The values without an axis are for grains of all orientations side by side.", "While one sign of carrier conducts, the coefficient depends on how the relaxation time changes with energy, and not on its length. The second set of values has scattering in proportion to the density of states, which in doped crystals missed measurements by more, nearly always falling short, and sometimes had the wrong sign.", "Doping only moves the Fermi level in the static crystal's bands, which is crude at 10²¹ per cm³. Phonon drag and polarons are left out, and whether the crystal can be so doped or so heated isn't calculated.", "The remaining notes are on the crystal's structure and ground state.", "A crystal with this formula and space group has been made, but this one began from another, predicted structure, and needn't have the same arrangement of atoms."], "caution": "Some of these results are doubtful; see the notes after them.", "values": {"net_doping_per_cm3": [1e+18, 1e+19, 1e+20, 1e+21], "seebeck_coefficient_microvolt_per_K": {"300 K": [740, 542, 343, 142], "600 K": [803, 605, 406, 210], "900 K": [389, 635, 444, 247]}, "seebeck_coefficient_with_scattering_by_density_of_states_microvolt_per_K": {"300 K": [748, 550, 351, 143], "600 K": [780, 582, 383, 180], "900 K": [-293, 579, 414, 215]}, "seebeck_coefficient_by_axis_microvolt_per_K": {"a": {"300 K": [743, 545, 348, 171], "600 K": [880, 682, 484, 294], "900 K": [-6, 696, 516, 317]}, "c": {"300 K": [740, 542, 342, 138], "600 K": [785, 586, 388, 188], "900 K": [662, 612, 415, 216]}}, "conductivity_over_relaxation_time_1e18_per_ohm_m_s": {"300 K": [0.0059, 0.058, 0.58, 5.6], "600 K": [0.0052, 0.052, 0.52, 5.0], "900 K": [0.0064, 0.046, 0.46, 4.5]}, "conductivity_over_relaxation_time_by_axis_1e18_per_ohm_m_s": {"a": {"300 K": [0.0012, 0.012, 0.12, 1.1], "600 K": [0.0015, 0.015, 0.15, 1.6], "900 K": [0.0039, 0.019, 0.19, 2.0]}, "c": {"300 K": [0.015, 0.15, 1.5, 15], "600 K": [0.013, 0.13, 1.3, 12], "900 K": [0.011, 0.1, 0.99, 9.3]}}, "undoped_seebeck_coefficient_microvolt_per_K": {"900 K": -605}, "undoped_seebeck_coefficient_with_scattering_by_density_of_states_microvolt_per_K": {"900 K": -715}, "undoped_seebeck_coefficient_by_axis_microvolt_per_K": {"a": {"900 K": -751}, "c": {"900 K": -204}}, "undoped_conductivity_over_relaxation_time_1e18_per_ohm_m_s": {"900 K": 0.0082}, "undoped_conductivity_over_relaxation_time_by_axis_1e18_per_ohm_m_s": {"a": {"900 K": 0.009}, "c": {"900 K": 0.0065}}, "undoped_carriers_of_each_sign_per_cm3": {"900 K": 2.4e+17}, "fermi_level_below_the_valence_band_top_eV": {"300 K": [-0.17, -0.11, -0.05, 0.02], "600 K": [-0.39, -0.27, -0.15, -0.01], "900 K": [-0.61, -0.44, -0.26, -0.07]}, "conductivity_mass_in_electron_masses": {"300 K": [4.8, 4.8, 4.8, 5.1], "600 K": [5.4, 5.4, 5.4, 5.6], "900 K": [6.1, 6.1, 6.1, 6.3]}, "seebeck_mass_in_electron_masses": {"300 K": [6.8, 6.8, 6.7, 5.7], "600 K": [5.5, 5.5, 5.5, 5.3], "900 K": [4.9, 4.9, 4.9, 4.7]}, "highest_power_factor_over_relaxation_time_1e10_W_per_m_K2_s": {"300 K": 12, "600 K": 22, "900 K": 27}, "doping_at_that_power_factor_per_cm3": {"300 K": 6e+20, "600 K": 1e+21, "900 K": 1e+21}, "seebeck_coefficient_at_that_power_factor_microvolt_per_K": {"300 K": 183, "600 K": 210, "900 K": 247}, "gap_of_these_bands_eV": 1.27}, "structure": {"origin_choice": 2, "cell": {"a": 9.688, "c": 5.991}, "sites": [["Nb", "16f", 0.0115, 0.0078, 0.2767], ["O", "16f", 0.1027, 0.4012, 0.0078], ["O", "16f", 0.1094, 0.3851, 0.4868]], "relaxed_in": "r²SCAN", "starting_structure": "a calculated one from the Open Quantum Materials Database"}, "ground_state": {"method": "r²SCAN", "program": "dft", "energy_above_hull_meV_per_atom": 0, "magnetic_order": "none"}, "notes_on_the_results": {"notes": ["The bands are r²SCAN's, corrected by a fit to HSE06's own levels at 36 k-points. Near the edges the fit misses a point that is left out of it by about 6 meV, on average.", "The bands have a gap of 1.27 eV, against a gap of 0.50 eV in r²SCAN with spin–orbit coupling.", "Within 0.3 eV of their top, the valence bands have maxima at the zone-boundary point k = (0.5, 0, 0.5) (one valley), at a point near k = (0, 0, 0.67) (2 valleys, 0.13 eV lower) and at a point near k = (0.99, 0, 0.21) (2 valleys, 0.23 eV lower). Here k is in the reciprocal axes of the conventional cell. Valleys with a barrier of under 15 meV between them count as one.", "The undoped crystal's own electrons and holes change the coefficient by 10 μV/K or more up to 10¹⁸ per cm³ at 900 K, and the second set's often at heavier doping and lower temperature too. Those values hang on the gap, and on giving electrons and holes the same relaxation time.", "The undoped values hang on the gap, and the coefficient above all on the assumption that electrons and holes have the same relaxation time. At 300 and 600 K the gap is too wide for the sums to give them.", "The highest power factor is sought among the dopings of 10¹⁷ to 10²¹ per cm³ that give the coefficient the carriers' own sign, and leave the Fermi level within 0.5 eV of the gap. At 600 and 900 K it is still rising at one of those limits.", "The remaining notes are on the crystal's structure and ground state.", "At its size, the gap in r²SCAN is typically 20 to 40% too narrow, by our tests, and can be under half the real one."]}, "run_times": {"this_property": ["r²SCAN+SOC single point with band energies, 5 runs (24 atoms, 81 k-points): from 18 s (bands at 6 k-points) to 50 s (bands at 63 k-points) on 16 vCPUs (AMD EPYC), summing to 2.8 min.", "Gaussian-process model of a hybrid's correction to the bands, 3 runs: 1 to 2 s each on 4 vCPUs, summing to 4 s.", "HSE06+SOC single point with band energies, 5 runs (24 atoms, 3×3×3 k-mesh, bands at 6 k-points, light settings): 80 s to 1.8 min each on 32 vCPUs (AMD EPYC), summing to 7.7 min.", "BoltzTraP2, band interpolation and Boltzmann transport (24 atoms, 9 bands, 122 irreducible k-points): 4 s on 4 vCPUs (Intel Xeon).", "BoltzTraP2, band interpolation and search for valleys (24 atoms, 9 bands, 122 irreducible k-points): 2 s on 4 vCPUs (Intel Xeon).", "Together these used 4.9 vCPU-hours."]}}